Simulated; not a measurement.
{"formula": "BaNiAl", "space_group": "P2_13", "property": "relaxed structure and formation energy", "method": {"name": "r²SCAN", "program": "dft", "known_error": "On alloys and other crystals with few anions or none in our tests, it missed measured formation enthalpies by 0.05 eV per atom and volumes by 1.5% on average. Its competing phases and elements may have used any of our builds. Put on one zero, their energies agreed within 0.13 meV per atom in nine of ten, but about one magnetic run in fifty ended in another state."}, "notes": ["A learned potential took the relaxation's first steps, and DFT finished it. No distortion of lower symmetry was looked for, except any that an order of spins or orbitals brings, so the crystal may be unstable against one.", "The hull is built from a list of measured and predicted phases of these elements, in the same method. Most of those were relaxed by a learned potential and then loosely by DFT, which in a few left the potential's cell as it was.", "In our tests the cohesive energies of 22 transition metals missed by 0.4 eV per atom on average, and a compound carries its elements' errors in proportion.", "The states at the Fermi level are averaged over about 0.1 eV.", "The formation energy is relative to bcc Ba, ferromagnetic fcc Ni and fcc Al.", "Our list of phases has no other structure of this formula, so none was compared."], "values": {"formation_energy_eV_per_atom": -0.218, "energy_above_hull_meV_per_atom": 233, "cohesive_energy_eV_per_atom": 3.65, "band_gap_eV": 0.0, "states_at_fermi_level_per_eV_per_atom": 0.73, "unenhanced_sommerfeld_coefficient_mJ_per_K2_per_mol_of_atoms": 1.73, "density_g_per_cm3": 4.86, "volume_Å3_per_atom": 25.39, "magnetic_order": "none", "dimensions_of_bonding": 3, "is_polar": false, "nearest_neighbours_Å": {"Ni–Al": 2.41, "Ba–Ni": 2.89}, "neighbours": {"Ba": "4 Ni (1 at 2.89 and 3 at 3.40 Å) and 7 Al (3 at 3.52, 1 at 3.59 and 3 at 3.69 Å)", "Ni": "3 Al at 2.41 Å and 4 Ba (1 at 2.89 and 3 at 3.40 Å)", "Al": "3 Ni at 2.41 Å and 7 Ba (3 at 3.52, 1 at 3.59 and 3 at 3.69 Å)"}, "lowest_mixture_of_other_formulas": [{"formula": "NiAl", "space_group": "Pm-3m", "share_of_atoms": 0.667, "formation_energy_eV_per_atom": -0.676, "structure_is_from": "the Materials Project"}, {"formula": "Ba", "share_of_atoms": 0.333}], "energy_above_that_mixture_meV_per_atom": 233}, "structure": {"cell": {"a": 6.729}, "sites": [["Ba", "4a", 0.3395, 0.3395, 0.3395], ["Ni", "4a", 0.092, 0.092, 0.092], ["Al", "4a", 0.6472, 0.6472, 0.6472]], "relaxed_in": "r²SCAN", "before_relaxation": {"source": "a guess, made by putting other elements into a structure that a learned potential had relaxed, and scaling its cell", "space_group": "P2_13", "cell": {"a": 6.712}, "sites": [["Ba", "4a", 0.3435, 0.3435, 0.3435], ["Ni", "4a", 0.0869, 0.0869, 0.0869], ["Al", "4a", 0.648, 0.648, 0.648]]}}, "notes_on_the_results": {"notes": ["No lower state came from starting with parallel or opposed spins."]}, "run_times": {"relaxation_and_ground_state": ["The learned potential PET-OMat, first guess at the structure, which DFT may not use (12 atoms): 8 s on 4 vCPUs (AMD EPYC).", "r²SCAN single point, 7 runs (12 atoms): from 10 s (128 k-points, light settings) to 25 s (432 k-points) on 4 vCPUs (AMD EPYC), summing to 2.0 min.", "r²SCAN single point, 5 runs (spin-polarised, light settings): from 13 s (24 atoms, 4×4×4 k-mesh) to 26 s (24 atoms, 64 k-points) on 16 vCPUs (AMD EPYC), summing to 92 s.", "r²SCAN relaxation (12 atoms, 128 k-points, 5 steps): 13 s on 16 vCPUs (AMD EPYC).", "r²SCAN single point with band energies (12 atoms, 128 k-points, bands at 58 k-points): 12 s on 16 vCPUs (AMD EPYC).", "Together these used 40 vCPU-minutes."]}}